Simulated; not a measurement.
{"formula": "YAuGeS3", "space_group": "Cmcm", "property": "effective masses", "method": {"name": "r²SCAN without spin–orbit coupling or phonons, as the bare bands' conductivity masses, averaged over each edge's carriers at 300 K", "program": "The DFT code and BoltzTraP2 26.3.1", "known_error": "In our tests against HSE06 with spin–orbit coupling, r²SCAN's mean masses were 8% off for the electrons of 12 semiconductors and 13% off for the holes of nine, which were mostly too light."}, "notes": ["A carrier's mass is the harmonic mean over directions.", "The distance to the next band is the least at one k-point, among the states within 0.1 eV of the edge.", "Spin–orbit coupling on its heavy atoms can change the masses markedly.", "Coordinates of k are in the reciprocal axes of the conventional cell."], "structure": {"cell": {"a": 3.967, "b": 13.733, "c": 10.06}, "sites": [["Y", "4a", 0, 0, 0], ["Au", "4c", 0, 0.3393, 0.25], ["Ge", "4c", 0, 0.6887, 0.25], ["S", "4c", 0, 0.0732, 0.25], ["S", "8f", 0, 0.3635, 0.0208]], "relaxed_in": "r²SCAN", "starting_structure": "a calculated one from the Open Quantum Materials Database"}, "values": {"electron_mass_mₑ": 0.45, "electron_masses_by_direction_mₑ": {"along a": 0.28, "along c": 0.34, "along b": 5.9}, "electron_density_of_states_mass_mₑ": 1.0, "effective_density_of_conduction_states_at_300_K_per_cm3": 2.6e+19, "conduction_bottom_at": "near k = (0, 0.51, 0)", "distance_to_the_next_conduction_band_eV": 0.82, "hole_mass_mₑ": 0.56, "hole_masses_by_direction_mₑ": {"along b": 0.35, "along a": 0.51, "along c": 1.9}, "hole_density_of_states_mass_mₑ": 0.71, "effective_density_of_valence_states_at_300_K_per_cm3": 1.5e+19, "valence_top_at": "Γ", "distance_to_the_next_valence_band_eV": 0.28}, "ground_state": {"method": "r²SCAN", "program": "dft", "energy_above_hull_meV_per_atom": 128, "magnetic_order": "none"}, "notes_on_the_results": {"notes": ["The remaining notes are on the crystal's structure and ground state.", "At its size, the gap in r²SCAN is typically 20 to 40% too narrow, by our tests, and can be under half the real one."]}, "run_times": {"this_property": ["r²SCAN single point with band energies, 2 runs (12 atoms, 48 k-points): 9 s (bands at 1 k-point) and 14 s (bands at 48 k-points) on 4 vCPUs (Intel Xeon).", "r²SCAN single point with band energies, 5 runs (12 atoms, 48 k-points): from 9 s (bands at 214 k-points) to 46 s (bands at 320 k-points) on 16 vCPUs, summing to 1.8 min.", "BoltzTraP2, band interpolation and Boltzmann transport (12 atoms, 6 bands, 739 irreducible k-points): 17 s on 4 vCPUs (Intel Xeon).", "Together these used 31 vCPU-minutes."]}}